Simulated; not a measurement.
{"formula": "Y3Ni2Ge7", "space_group": "Cmmm", "property": "plasma frequency and Fermi velocity", "method": {"name": "r²SCAN", "program": "The DFT code and BoltzTraP2 26.3.1", "known_error": "In our tests on 28 metals, its plasma frequencies missed the measured ones by 13% in the median and were mostly too high, most of all in the magnets Fe and FeSn, at 1.7 and 2.6 times the measured."}, "notes": ["BoltzTraP2 interpolated the bands from 8085 irreducible k-points. The sums over the Fermi surface are at 300 K, without spin–orbit coupling. The plasma frequency is Drude's, unscreened. All electrons are taken to have one mean free path λ, which isn't calculated. Correlations that make electrons heavier are left out."], "structure": {"cell": {"a": 4.171, "b": 25.093, "c": 4.194}, "sites": [["Y", "2a", 0, 0, 0], ["Y", "4j", 0, 0.3158, 0.5], ["Ni", "4i", 0, 0.1297, 0], ["Ge", "2c", 0.5, 0, 0.5], ["Ge", "4i", 0, 0.2215, 0], ["Ge", "4i", 0, 0.4114, 0], ["Ge", "4j", 0, 0.0884, 0.5]], "relaxed_in": "r²SCAN", "starting_structure": "a calculated one from the Alexandria database"}, "values": {"plasma_frequency_eV": 3.99, "rms_fermi_velocity_1e5_m_per_s": 6.38, "resistivity_times_mean_free_path_1e-16_ohm_m2": 20.9, "lowest_plasma_frequency_eV": 2.86, "highest_plasma_frequency_eV": 4.95, "resistivity_times_mean_free_path_along_best_axis_1e-16_ohm_m2": 14.0, "resistivity_times_mean_free_path_along_worst_axis_1e-16_ohm_m2": 36.5}, "ground_state": {"method": "r²SCAN", "program": "dft", "energy_above_hull_meV_per_atom": 42, "magnetic_order": "none"}, "notes_on_the_results": {"notes": ["The plasma frequency is 4.95 eV along a, 3.89 along c and 2.86 along b, with a root mean square of 3.99. On their own k-mesh, these sums have 0.27 states per eV and atom at the Fermi level.", "The resistivity times λ is 14.0 × 10⁻¹⁶ Ω m² along a, 22.3 along c and 36.5 along b, with a harmonic mean of 20.9."]}, "run_times": {"this_property": ["r²SCAN single point with band energies, 17 runs (12 atoms, 200 k-points): from 11 s (bands at 85 k-points) to 68 s (bands at 1,495 k-points) on 16 vCPUs (AMD EPYC), summing to 11 min.", "BoltzTraP2, band interpolation and Boltzmann transport, 5 runs (12 atoms): from 3 s (6 bands, 85 irreducible k-points) to 54 s (7 bands, 2,990 irreducible k-points) on 4 vCPUs (AMD EPYC), summing to 76 s.", "BoltzTraP2, band interpolation and Boltzmann transport (12 atoms, 7 bands, 8,085 irreducible k-points): 4.3 min on 32 vCPUs (AMD EPYC).", "Together these used 5.3 vCPU-hours."]}}